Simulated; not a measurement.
{"formula": "Cs2B6H6", "space_group": "Fm-3m", "property": "refractive index and optical absorption", "method": {"name": "r²SCAN by independent particles, moved to HSE06's gap, without excitons, local fields, phonons or spin–orbit coupling", "program": "dft", "known_error": "In our tests on 54 crystals with direct gaps over 1.2 eV, it missed the refractive index measured below the gap by 3% on average, while Abbe numbers were about a quarter too high, and absorption near the edge was often only half the measured."}, "notes": ["The remaining notes are on the crystal's structure and ground state.", "The gap in r²SCAN is typically 20 to 30% too narrow, by our tests."], "values": {"refractive_index_at_long_wavelengths": 1.73, "electronic_permittivity": 3.0, "refractive_index_at_589_nm": 1.77, "abbe_number": 31, "onset_of_direct_absorption_at_1_per_μm_eV": 5.34, "onset_above_band_gap_eV": 0.14, "onset_of_direct_absorption_at_10_per_μm_eV": 5.49, "direct_absorption_at_589_nm_per_μm": 0, "efficiency_of_an_ideal_solar_cell_0.5_μm_thick_by_direct_absorption_percent": 0.0}, "structure": {"cell": {"a": 9.575}, "sites": [["Cs", "8c", 0.25, 0.25, 0.25], ["B", "24e", 0.1273, 0, 0], ["H", "24e", 0.2531, 0, 0]], "relaxed_in": "r²SCAN", "starting_structure": "a measured one from the Crystallography Open Database"}, "ground_state": {"method": "r²SCAN", "program": "dft", "energy_above_hull_meV_per_atom": 28, "magnetic_order": "none"}, "notes_on_the_results": {"notes": ["Every transition is moved up by 0.63 eV, which makes the least direct gap 5.34 eV, as in HSE06. The band gap in HSE06 is 5.20 eV, and without phonons nothing is absorbed between the two.", "The transition across r²SCAN's least direct gap, at X, is allowed: its Kane energy 2|p|²/m is 1.84 eV, as a mean over polarisations. That is summed over the 2 transitions within about 0.03 eV of the lowest.", "Up to 12 eV, the mean ε₂, smoothed, has 6 peaks, of which the lowest in energy and the most prominent are 3.2 at 6.1 eV, 3.6 at 7.0 eV, 3.7 at 8.1 eV and 4.1 at 9.6 eV.", "The onsets share the error of HSE06's gap. In our tests on crystals other than halides to which it gave 4 to 6 eV, HSE06 missed 14 measured band gaps by 0.4 eV on average, nearly always too narrow, and 28 edges of absorption by as much, either way."]}, "run_times": {"this_property": ["HSE06 single point with band energies (14 atoms, 3×3×3 k-mesh, bands at 3 k-points): 8 s on 16 vCPUs (AMD EPYC).", "r²SCAN single point with independent-particle optics, 2 runs (14 atoms, 4×4×4 k-mesh): 9 s (1 k-point for the optics, 29 empty bands) and 51 s (46 empty bands) on 4 vCPUs (AMD EPYC).", "Together these used 6.1 vCPU-minutes."]}}